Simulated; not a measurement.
{"formula": "Fe3Sb2O4Br4", "space_group": "Cmce", "property": "infrared spectrum", "method": {"name": "r²SCAN+U+rVV10 (U = 2.5 eV on Fe), from the harmonic vibrations at Γ and the Born charges, with those charges from Berry phases, and with the electronic permittivity in HSE06", "program": "dft", "known_error": "In our tests of r²SCAN on 200 measured infrared and Raman lines of 41 crystals, half of the frequencies were within 1.6% and nine in ten within 7%, soft ones worst, but no intensity was compared with a measurement; none of those tests was on a magnet."}, "notes": ["In our tests HSE06's electronic permittivity was 5% below the measured one in MnO, and 7 to 25% below PBEsol+U's in four oxides.", "By symmetry, the optical modes are 10Ag + 8B1g + 7B2g + 11B3g, seen in Raman spectra alone; 13B1u + 12B2u + 7B3u, seen in infrared spectra alone; and 7Au, seen in neither.", "Only a few kinds of bond are examined in naming a mode's motion, so it may also stretch others.", "The magnetic order has less symmetry than the atoms, and the modes are averaged over its domains, so any splitting that it causes is left out.", "The lines are at their harmonic, transverse frequencies, and a negative one is imaginary. Stability away from Γ wasn't calculated. Intensities are areas, averaged over directions and for a mole of the formula as it's written. A relative one has the largest as 100, and is null where symmetry forbids the line. Brackets give the direction of the field that is absorbed. Only the main shares of the kinetic energy are given.", "The values leave out spin–orbit coupling.", "The remaining notes are on the crystal's structure and ground state.", "In our tests on oxides, the gap in r²SCAN with a U missed measured ones by 0.5 eV on average, and was about as often too wide as too narrow.", "r²SCAN+U+rVV10 can choose the wrong magnetic order, or give one to a crystal that really has none."], "caution": "Some of these results are doubtful; see the notes after them.", "structure": {"cell": {"a": 6.302, "b": 12.322, "c": 14.526}, "sites": [["Fe", "4a", 0, 0, 0], ["Fe", "8e", 0.25, 0.012, 0.25], ["Sb", "8f", 0, 0.1144, 0.4458], ["O", "8d", 0.3052, 0, 0], ["O", "8f", 0, 0.0417, 0.3262], ["Br", "8f", 0, 0.1255, 0.8395], ["Br", "8f", 0, 0.1669, 0.122]], "relaxed_in": "r²SCAN+U+rVV10 (U = 2.5 eV on Fe)", "starting_structure": "a measured one from the Crystallography Open Database"}, "values": {"infrared_active_lines": 32, "strongest_line_cm-1": 531, "its_intensity_km_per_mol": 1474, "total_intensity_km_per_mol": 6212, "highest_polar_longitudinal_frequency_cm-1": 709, "lines": [{"frequency_cm-1": -9, "symmetry": "B2g", "relative_intensity": null, "raman_active": true, "kinetic_energy": "Br 82%"}, {"frequency_cm-1": -7, "symmetry": "Au", "relative_intensity": null, "raman_active": false, "kinetic_energy": "Br 71%, Fe 21%"}, {"frequency_cm-1": 21, "symmetry": "B1g", "relative_intensity": null, "raman_active": true, "kinetic_energy": "Br 80%"}, {"frequency_cm-1": 31, "symmetry": "B1u (∥ c)", "relative_intensity": 0, "raman_active": false, "kinetic_energy": "Sb 37%, Br 36%, Fe 19%"}, {"frequency_cm-1": 35, "symmetry": "B3u (∥ a)", "relative_intensity": 11, "raman_active": false, "kinetic_energy": "Br 77%, Fe 22%"}, {"frequency_cm-1": 38, "symmetry": "B1g", "relative_intensity": null, "raman_active": true, "kinetic_energy": "Br 62%, Fe 36%"}, {"frequency_cm-1": 49, "symmetry": "Ag", "relative_intensity": null, "raman_active": true, "kinetic_energy": "Br 40%, Fe 37%, Sb 15%"}, {"frequency_cm-1": 51, "symmetry": "Au", "relative_intensity": null, "raman_active": false, "kinetic_energy": "Sb 61%, Br 21%"}, {"frequency_cm-1": 53, "symmetry": "B3u (∥ a)", "relative_intensity": 5, "raman_active": false, "kinetic_energy": "Sb 41%, Br 31%, Fe 25%"}, {"frequency_cm-1": 53, "symmetry": "B2u (∥ b)", "relative_intensity": 0, "raman_active": false, "kinetic_energy": "Fe 64%, Sb 17%, Br 16%"}, {"frequency_cm-1": 59, "symmetry": "B2u (∥ b)", "relative_intensity": 0, "raman_active": false, "kinetic_energy": "Br 70%"}, {"frequency_cm-1": 59, "symmetry": "B3g", "relative_intensity": null, "raman_active": true, "kinetic_energy": "Br 49%, Sb 27%, Fe 18%"}, {"frequency_cm-1": 60, "symmetry": "B2g", "relative_intensity": null, "raman_active": true, "kinetic_energy": "Sb 46%, Fe 25%, Br 24%"}, {"frequency_cm-1": 68, "symmetry": "B1g", "relative_intensity": null, "raman_active": true, "kinetic_energy": "Sb 71%"}, {"frequency_cm-1": 71, "symmetry": "B1u (∥ c)", "relative_intensity": 2, "raman_active": false, "kinetic_energy": "Br 60%, Sb 20%, Fe 16%"}, {"frequency_cm-1": 77, "symmetry": "B3g", "relative_intensity": null, "raman_active": true, "kinetic_energy": "Br 86%"}, {"frequency_cm-1": 78, "symmetry": "Ag", "relative_intensity": null, "raman_active": true, "kinetic_energy": "Br 89%"}, {"frequency_cm-1": 79, "symmetry": "B1u (∥ c)", "relative_intensity": 9, "raman_active": false, "kinetic_energy": "Fe 74%"}, {"frequency_cm-1": 84, "symmetry": "Au", "relative_intensity": null, "raman_active": false, "kinetic_energy": "Br 52%, Fe 37%"}, {"frequency_cm-1": 85, "symmetry": "B2u (∥ b)", "relative_intensity": 0, "raman_active": false, "kinetic_energy": "Br 62%, Sb 24%"}, {"frequency_cm-1": 90, "symmetry": "Ag", "relative_intensity": null, "raman_active": true, "kinetic_energy": "Br 92%"}, {"frequency_cm-1": 93, "symmetry": "B2g", "relative_intensity": null, "raman_active": true, "kinetic_energy": "Br 44%, Sb 41%"}, {"frequency_cm-1": 94, "symmetry": "B3g", "relative_intensity": null, "raman_active": true, "kinetic_energy": "Br 89%"}, {"frequency_cm-1": 96, "symmetry": "B1u (∥ c)", "relative_intensity": 2, "raman_active": false, "kinetic_energy": "Br 46%, Sb 36%, Fe 16%"}, {"frequency_cm-1": 97, "symmetry": "B2u (∥ b)", "relative_intensity": 2, "raman_active": false, "kinetic_energy": "Br 47%, Fe 25%, Sb 23%"}, {"frequency_cm-1": 105, "symmetry": "B1u (∥ c)", "relative_intensity": 4, "raman_active": false, "kinetic_energy": "Br 75%"}, {"frequency_cm-1": 107, "symmetry": "B1g", "relative_intensity": null, "raman_active": true, "kinetic_energy": "Fe 48%, Br 36%, O 16%"}, {"frequency_cm-1": 110, "symmetry": "B2g", "relative_intensity": null, "raman_active": true, "kinetic_energy": "Fe 50%, Br 48%"}, {"frequency_cm-1": 112, "symmetry": "Au", "relative_intensity": null, "raman_active": false, "kinetic_energy": "Br 55%, Fe 45%"}, {"frequency_cm-1": 114, "symmetry": "B3u (∥ a)", "relative_intensity": 6, "raman_active": false, "kinetic_energy": "Fe 52%, Br 47%"}, {"frequency_cm-1": 117, "symmetry": "B2u (∥ b)", "relative_intensity": 2, "raman_active": false, "kinetic_energy": "Br 48%, Fe 45%"}, {"frequency_cm-1": 117, "symmetry": "B3g", "relative_intensity": null, "raman_active": true, "kinetic_energy": "Br 83%"}, {"frequency_cm-1": 120, "symmetry": "Ag", "relative_intensity": null, "raman_active": true, "kinetic_energy": "Br 97%"}, {"frequency_cm-1": 129, "symmetry": "B1u (∥ c)", "relative_intensity": 0, "raman_active": false, "kinetic_energy": "Br 63%, Fe 15%"}, {"frequency_cm-1": 130, "symmetry": "B3g", "relative_intensity": null, "raman_active": true, "kinetic_energy": "Br 57%, Sb 21%, Fe 17%"}, {"frequency_cm-1": 131, "symmetry": "B1g", "relative_intensity": null, "raman_active": true, "kinetic_energy": "Fe 57%, O 24%"}, {"frequency_cm-1": 142, "symmetry": "B2u (∥ b)", "relative_intensity": 1, "raman_active": false, "kinetic_energy": "Sb 44%, Br 29%, Fe 17%"}, {"frequency_cm-1": 148, "symmetry": "Ag", "relative_intensity": null, "raman_active": true, "kinetic_energy": "Br 61%, Sb 35%"}, {"frequency_cm-1": 148, "symmetry": "B1u (∥ c)", "relative_intensity": 8, "raman_active": false, "kinetic_energy": "Fe 49%, Br 32%, O 16%"}, {"frequency_cm-1": 151, "symmetry": "B3u (∥ a)", "relative_intensity": 0, "raman_active": false, "kinetic_energy": "Fe 76%, O 18%"}, {"frequency_cm-1": 158, "symmetry": "B1u (∥ c)", "relative_intensity": 0, "raman_active": false, "kinetic_energy": "O 71%, Fe 16%"}, {"frequency_cm-1": 159, "symmetry": "B2u (∥ b)", "relative_intensity": 0, "raman_active": false, "kinetic_energy": "Fe 52%, Br 39%"}, {"frequency_cm-1": 169, "symmetry": "B2u (∥ b)", "relative_intensity": 4, "raman_active": false, "kinetic_energy": "Br 37%, O 31%, Fe 30%"}, {"frequency_cm-1": 177, "symmetry": "Ag", "relative_intensity": null, "raman_active": true, "kinetic_energy": "Fe 51%, Sb 28%, Br 18%"}, {"frequency_cm-1": 183, "symmetry": "B3g", "relative_intensity": null, "raman_active": true, "kinetic_energy": "Fe 42%, O 26%, Br 26%"}, {"frequency_cm-1": 185, "symmetry": "B1u (∥ c)", "relative_intensity": 4, "raman_active": false, "kinetic_energy": "Fe 70%, Br 24%"}, {"frequency_cm-1": 191, "symmetry": "B2u (∥ b)", "relative_intensity": 5, "raman_active": false, "kinetic_energy": "O 46%, Fe 30%"}, {"frequency_cm-1": 205, "symmetry": "B3g", "relative_intensity": null, "raman_active": true, "kinetic_energy": "O 34%, Fe 30%, Sb 28%"}, {"frequency_cm-1": 207, "symmetry": "B2g", "relative_intensity": null, "raman_active": true, "kinetic_energy": "O 95%"}, {"frequency_cm-1": 215, "symmetry": "Ag", "relative_intensity": null, "raman_active": true, "kinetic_energy": "Sb 61%, O 37%"}, {"frequency_cm-1": 224, "symmetry": "B1g", "relative_intensity": null, "raman_active": true, "kinetic_energy": "O 76%, Fe 17%"}, {"frequency_cm-1": 258, "symmetry": "B3g", "relative_intensity": null, "raman_active": true, "kinetic_energy": "Sb 64%, O 24%"}, {"frequency_cm-1": 278, "symmetry": "Ag", "relative_intensity": null, "raman_active": true, "kinetic_energy": "O 53%, Sb 46%"}, {"frequency_cm-1": 287, "symmetry": "B1u (∥ c)", "relative_intensity": 0, "raman_active": false, "kinetic_energy": "O 54%, Fe 44%"}, {"frequency_cm-1": 296, "symmetry": "Au", "relative_intensity": null, "raman_active": false, "kinetic_energy": "Fe 70%, Sb 22%"}, {"frequency_cm-1": 298, "symmetry": "B3u (∥ a)", "relative_intensity": 0, "raman_active": false, "kinetic_energy": "Fe 70%, Sb 22%"}, {"frequency_cm-1": 325, "symmetry": "B2u (∥ b)", "relative_intensity": 11, "raman_active": false, "kinetic_energy": "O 89%"}, {"frequency_cm-1": 334, "symmetry": "B3g", "relative_intensity": null, "raman_active": true, "kinetic_energy": "Fe 70%, Sb 19%"}, {"frequency_cm-1": 350, "symmetry": "B1u (∥ c)", "relative_intensity": 0, "raman_active": false, "kinetic_energy": "Fe 43%, O 39%, Sb 18%"}, {"frequency_cm-1": 478, "symmetry": "B2g", "relative_intensity": null, "raman_active": true, "kinetic_energy": "O 97%", "motion": "stretches Sb–O and Fe–O"}, {"frequency_cm-1": 484, "symmetry": "B1g", "relative_intensity": null, "raman_active": true, "kinetic_energy": "O 91%", "motion": "stretches Sb–O"}, {"frequency_cm-1": 491, "symmetry": "Au", "relative_intensity": null, "raman_active": false, "kinetic_energy": "O 99%", "motion": "stretches Fe–O"}, {"frequency_cm-1": 503, "symmetry": "B2g", "relative_intensity": null, "raman_active": true, "kinetic_energy": "O 99%", "motion": "stretches Sb–O and Fe–O"}, {"frequency_cm-1": 508, "symmetry": "B3u (∥ a)", "relative_intensity": 58, "raman_active": false, "kinetic_energy": "O 79%, Fe 21%", "motion": "stretches Fe–O"}, {"frequency_cm-1": 514, "symmetry": "B1g", "relative_intensity": null, "raman_active": true, "kinetic_energy": "O 83%, Fe 16%", "motion": "stretches Fe–O"}, {"frequency_cm-1": 531, "symmetry": "B1u (∥ c)", "relative_intensity": 100, "raman_active": false, "kinetic_energy": "O 91%", "motion": "stretches Sb–O"}, {"frequency_cm-1": 577, "symmetry": "B2u (∥ b)", "relative_intensity": 36, "raman_active": false, "kinetic_energy": "O 90%", "motion": "stretches Sb–O"}, {"frequency_cm-1": 616, "symmetry": "Au", "relative_intensity": null, "raman_active": false, "kinetic_energy": "O 84%", "motion": "stretches Fe–O"}, {"frequency_cm-1": 616, "symmetry": "B3u (∥ a)", "relative_intensity": 78, "raman_active": false, "kinetic_energy": "O 84%", "motion": "stretches Fe–O"}, {"frequency_cm-1": 664, "symmetry": "Ag", "relative_intensity": null, "raman_active": true, "kinetic_energy": "O 94%", "motion": "stretches Sb–O"}, {"frequency_cm-1": 675, "symmetry": "B1u (∥ c)", "relative_intensity": 47, "raman_active": false, "kinetic_energy": "O 91%", "motion": "stretches Sb–O"}, {"frequency_cm-1": 681, "symmetry": "B2u (∥ b)", "relative_intensity": 23, "raman_active": false, "kinetic_energy": "O 93%", "motion": "stretches Sb–O"}, {"frequency_cm-1": 690, "symmetry": "B3g", "relative_intensity": null, "raman_active": true, "kinetic_energy": "O 92%", "motion": "stretches Sb–O and Fe–O"}, {"frequency_cm-1": 742, "symmetry": "Ag", "relative_intensity": null, "raman_active": true, "kinetic_energy": "O 99%", "motion": "stretches Fe–O and Sb–O"}, {"frequency_cm-1": 746, "symmetry": "B3g", "relative_intensity": null, "raman_active": true, "kinetic_energy": "O 98%", "motion": "stretches Fe–O and Sb–O"}]}, "ground_state": {"method": "r²SCAN+U+rVV10", "program": "dft", "energy_above_hull_meV_per_atom": 0, "magnetic_order": "antiferromagnetic"}, "notes_on_the_results": {"notes": ["The Born charges, as means over directions and each element's atoms, are 2.38 for Fe, 3.50 for Sb, −2.21 for O and −1.33 for Br. A line's dipole needn't follow from the mean Born charges, since their principal values run from 1.59 to 3.08 for Fe, from −3.60 to −0.80 for O and from −2.09 to −0.98 for Br.", "The lowest vibration at Γ, at 9i cm⁻¹, is too near zero to tell whether the crystal would distort."]}, "run_times": {"this_property": ["r²SCAN+U+rVV10 finite-difference Γ-point phonons with their ground state (26 atoms, 30 k-points, spin-polarised): 51 min on 16 vCPUs (AMD EPYC).", "r²SCAN+U+rVV10 single point with Berry-phase polarisation, 40 runs (26 atoms, 50 k-points, spin-polarised): 33 to 68 s each on 16 vCPUs, summing to 37 min.", "HSE06 single point (26 atoms, 12 k-points, spin-polarised): 14 min on 16 vCPUs (AMD EPYC).", "HSE06 DFPT permittivity and Born charges with their ground state (26 atoms, 12 k-points, further k-points of its own for the field's response, spin-polarised): 17 min on 32 vCPUs (AMD EPYC).", "Together these used 36 vCPU-hours."]}}